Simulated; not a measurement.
{"formula": "CuSn", "space_group": "Pnma", "property": "electric field gradients and quadrupole couplings", "method": {"name": "r²SCAN", "program": "dft", "known_error": "In our tests on 74 crystals, 83 quadrupole couplings of various elements lay typically 10% from the measured ones, and within 25% four times in five, though small ones can be far off."}, "notes": ["The gradients are for atoms at rest. Vzz is the tensor's principal value of largest size. A coupling is the size of eQVzz/h, for the isotope's tabulated quadrupole moment Q (Stone, IAEA, INDC(NDS)-0833, 2021).", "Spin–orbit coupling is left out, which can move the gradients at and beside Sn. In our tests it moved some heavy elements' by next to nothing, and Bi's in Bi₂Se₃ by over half.", "The remaining notes are on the crystal's structure and ground state.", "r²SCAN puts grey tin, the reference for Sn, about 0.1 eV per atom too far below white tin, the metal (against the real difference in Mehl et al., arXiv:2010.07168). So a metal's formation energy can be about 0.1 eV too high for each Sn atom, as our fit to measured intermetallics also finds, with a wide scatter. That changes its energy above the hull only where elemental Sn is a competing phase."], "caution": "Some of these results are doubtful; see the notes after them.", "structure": {"cell": {"a": 6.883, "b": 4.306, "c": 5.025}, "sites": [["Cu", "4c", 0.0004, 0.25, 0.1236], ["Sn", "4c", 0.1523, 0.25, 0.6183]], "relaxed_in": "r²SCAN", "starting_structure": "a calculated one from the Alexandria database"}, "values": {"sites": {"Cu": {"Vzz_1e21_V_per_m2": 2.54, "asymmetry": 0.62, "Vzz_axis": "along a", "isotope": "63Cu", "quadrupole_coupling_size_MHz": 13.5, "highest_NQR_line_MHz": 7.18}, "Sn": {"Vzz_1e21_V_per_m2": -8.82, "asymmetry": 0.12}}}, "ground_state": {"method": "r²SCAN", "program": "dft", "energy_above_hull_meV_per_atom": 113, "magnetic_order": "none"}, "notes_on_the_results": {"notes": ["By Löwdin's projections, Cu's d orbitals hold 9.74 electrons, and dxy + dx²−y² − (dxz + dyz)/2 − dz² is −0.02, with z along the axis of Vzz. These counts move charge from anions to cations, so they compare only between sites with like neighbours, and to about 0.03 electron. A positive imbalance makes Vzz more positive, but uneven p orbitals, which aren't counted, often outweigh it.", "At Sn, a coarser mesh of k-points may change the gradient by up to a quarter, or by 0.04 × 10²¹ V/m² where it is small.", "The remaining notes are on the crystal's structure and ground state.", "Another structure of this formula, one from the Materials Project in space group P6_3/mmc, lies 101 meV per atom below the crystal."]}, "run_times": {"this_property": ["r²SCAN single point with electric field gradients, 2 runs (8 atoms): 17 s (1,232 k-points) and 37 s (2,496 k-points) on 16 vCPUs (Intel Xeon).", "r²SCAN single point (8 atoms, 560 k-points): 34 s on 4 vCPUs (Intel Xeon).", "Together these used 17 vCPU-minutes."]}}